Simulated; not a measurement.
{"material": "amorphous Ta₀.₇La₀.₃O₂.₂ on monolayer WSe₂", "family": "amorphous insulators on monolayer channels", "design": {"channel": "WSe2", "host": "Ta", "guest": "La", "share": 0.3, "nitrogen": 0}, "what": "one periodic stack of amorphous Ta₀.₇La₀.₃O₂.₂ and monolayer WSe₂, with two interfaces", "formula": "La11Ta25W12H8O83Se24", "method": "A stack is periodic, with one perfect trigonal prismatic sheet of 12 formula units between the two faces of a film of the insulator. The film was melted and quenched alone by the learned potential PET-MAD, with every mass set to 25 u, and four hydrogens on each face, which extra anions balance (two H₂O in an oxide). Restraints kept it within 21 Å, the anions apart, and each hydrogen on an anion near its face. That potential, with D3's dispersion, laid the sheet on the film and set the stack's height. Then r²SCAN+rVV10 relaxed its atoms for up to about eight steps at Γ, and r²SCAN at one other k-point lined up the sheet and the film's middle by the potentials at their atoms. The insulator's edges are medians over 6 cells of the glass alone, which PET-MAD quenched and r²SCAN relaxed. They are from PBE0 with 1/ε∞ of exact exchange, in one snapshot of PET-MAD's zero-point and 300 K vibrations. The sheet is cut from the 2H crystal, as r²SCAN+rVV10 relaxes that. Its edges are the free sheet's in HSE06, each moved as spin–orbit coupling moves r²SCAN's. The code is our DFT code, but for the crystal, the spin–orbit shifts and the glass's ε∞, which are VASP's.", "check_against_measurements": {"summary": "This method failed its check, against 20 barriers for holes by photoemission on MoS₂ and WS₂ of one or more layers. A change of insulator was 1.31 eV off (root mean square), where 0.5 was allowed and predicting no change gives 1.28. The values were 1.0 eV off, and the worst, one each of TiO₂ and ZnO, 2.5 eV. Three changes of channel on silica were 0.95 eV off, against 0.57. Six conduction edges by internal photoemission were from 0.4 eV too low to 1.4 eV too high. These figures are from before hydrogen was tethered to the anions in the melt. The channel's gap, which the barrier for electrons subtracts, is unchecked, as are the density, the permittivity and the bonds.", "properties": {}}, "caveats": ["The barriers rest on the dipoles of the film's faces, which the potential and the assumed amount of hydrogen set, and the standard errors leave that out. The potential feels no long-range field, and nothing keeps a film unpolarised. So a stack's barriers are for the film's middle, between faces whose own can differ by 2 eV. An insulator that is grown on a sheet may meet it quite differently, and its screening of the sheet's gap isn't included.", "A stack has a gap if r²SCAN gives it over 0.3 eV at its one k-point. The others are averaged in, and the mean is unsound if they are the majority.", "By our own rule, a cell is partly crystallised if its cations' strongest Bragg peak is over half a perfect crystal's. Glassy ones have 0.15 to 0.4 of it, and some lie between.", "The hybrid's gaps of these glasses can miss those of real films by about 2 eV either way. Silica's is 9.9 eV against a measured 8.9 (Afanas'ev and Stesmans, 2000).", "The quick quench leaves defects in some films, such as molecules of water, or silicon with under four anions."], "this_stack": {"electron_barrier_ev": 0.64, "hole_barrier_ev": 3.324, "r2scan_gap_at_one_k_point_ev": 2.011}, "mean_of_all_stacks": {"electron_barrier_ev": 1.087, "hole_barrier_ev": 2.877, "percent_with_a_gap": 100.0}, "partly_crystallised": false, "strongest_bragg_peak_of_the_cations": 0.223, "closest_pair_across_without_hydrogen": {"atoms": "Se–O", "angstrom": 3.06}, "hydrogens_on_no_anion": 0, "oxygens_with_two_or_more_hydrogens": 2, "quench_ps": 14.7, "structure_from_learned_potential": {"lattice_angstrom": [[11.424, 0.0, 0.0], [-5.712, 9.894, 0.0], [0.0, 0.0, 23.466]], "sites_fractional": [["W", 0.1875, 0.6849, 0.0766], ["Se", 0.8544, 0.3511, 0.0063], ["Se", 0.8545, 0.3522, 0.1479], ["W", 0.355, 0.0188, 0.0778], ["Se", 0.0206, 0.6856, 0.0056], ["Se", 0.0208, 0.684, 0.1475], ["W", 0.1874, 0.1856, 0.0779], ["Se", 0.8545, 0.852, 0.0065], ["Se", 0.853, 0.8515, 0.1476], ["W", 0.3544, 0.5186, 0.0769], ["Se", 0.0218, 0.186, 0.0072], ["Se", 0.0204, 0.1852, 0.1485], ["W", 0.5214, 0.8525, 0.0769], ["Se", 0.1876, 0.5183, 0.0061], ["Se", 0.1885, 0.5196, 0.1479], ["W", 0.5209, 0.3515, 0.0771], ["Se", 0.1867, 0.0181, 0.0078], ["Se", 0.1867, 0.0177, 0.1485], ["W", 0.6872, 0.685, 0.0764], ["Se", 0.3537, 0.3506, 0.0065], ["Se", 0.3547, 0.3522, 0.1479], ["W", 0.854, 0.019, 0.0772], ["Se", 0.5205, 0.6851, 0.0058], ["Se", 0.5215, 0.6859, 0.1471], ["W", 0.688, 0.1853, 0.0774], ["Se", 0.3545, 0.8526, 0.0063], ["Se", 0.3539, 0.8508, 0.1483], ["W", 0.8541, 0.5179, 0.0766], ["Se", 0.5217, 0.1849, 0.0068], ["Se", 0.5215, 0.1858, 0.1484], ["W", 0.0199, 0.8509, 0.0775], ["Se", 0.6869, 0.5176, 0.0058], ["Se", 0.6877, 0.5191, 0.1471], ["W", 0.021, 0.3523, 0.0775], ["Se", 0.6881, 0.0193, 0.006], ["Se", 0.6874, 0.0183, 0.1481], ["La", 0.4942, 0.293, 0.458], ["O", 0.102, 0.0637, 0.4339], ["O", 0.2516, 0.5856, 0.3956], ["O", 0.4971, 0.6576, 0.3795], ["O", 0.92, 0.3817, 0.3662], ["O", 0.6991, 0.6891, 0.7446], ["La", 0.4936, 0.9207, 0.6631], ["La", 0.228, 0.3523, 0.8048], ["O", 0.9144, 0.8279, 0.6715], ["O", 0.3833, 0.6834, 0.8153], ["Ta", 0.016, 0.2938, 0.3272], ["O", 0.7033, 0.119, 0.7049], ["O", 0.7717, 0.3138, 0.6068], ["Ta", 0.5499, 0.6945, 0.7951], ["O", 0.9482, 0.9876, 0.5282], ["O", 0.1059, 0.8301, 0.4824], ["Ta", 0.1216, 0.6011, 0.7121], ["O", 0.4849, 0.5071, 0.8062], ["O", 0.1652, 0.6489, 0.5244], ["O", 0.1367, 0.2185, 0.3033], ["O", 0.9289, 0.5387, 0.6783], ["Ta", 0.3743, 0.5466, 0.4379], ["O", 0.5909, 0.8708, 0.2845], ["O", 0.2009, 0.3173, 0.7122], ["Ta", 0.1899, 0.0433, 0.8534], ["O", 0.4076, 0.5346, 0.2645], ["Ta", 0.9271, 0.3705, 0.8324], ["Ta", 0.6489, 0.3968, 0.6101], ["O", 0.73, 0.5845, 0.6222], ["O", 0.9206, 0.0899, 0.6357], ["O", 0.2505, 0.9427, 0.7952], ["O", 0.8466, 0.1449, 0.3014], ["O", 0.37, 0.0821, 0.6688], ["O", 0.128, 0.3738, 0.5881], ["Ta", 0.7928, 0.0108, 0.571], ["Ta", 0.3418, 0.8304, 0.8108], ["O", 0.6549, 0.6198, 0.2861], ["O", 0.1509, 0.1703, 0.879], ["Ta", 0.9767, 0.8832, 0.4719], ["O", 0.2306, 0.4627, 0.4974], ["O", 0.6451, 0.0433, 0.5792], ["Ta", 0.652, 0.0326, 0.3213], ["La", 0.5169, 0.9299, 0.4871], ["O", 0.6548, 0.3529, 0.6886], ["O", 0.1803, 0.7886, 0.3422], ["O", 0.6949, 0.8571, 0.6282], ["O", 0.6344, 0.1788, 0.4736], ["La", 0.3614, 0.6822, 0.3056], ["O", 0.1839, 0.1822, 0.6148], ["O", 0.0082, 0.5256, 0.8793], ["O", 0.3152, 0.3492, 0.4129], ["O", 0.0291, 0.6781, 0.7728], ["O", 0.4954, 0.9422, 0.8652], ["O", 0.2403, 0.1431, 0.7808], ["O", 0.4743, 1.0, 0.7623], ["O", 0.7724, 0.2426, 0.8663], ["O", 0.0649, 0.2548, 0.3997], ["O", 0.4671, 0.3019, 0.6007], ["O", 0.2885, 0.7609, 0.7324], ["O", 0.9117, 0.4149, 0.4817], ["O", 0.9915, 0.2532, 0.8215], ["O", 0.6581, 0.4229, 0.3858], ["O", 0.8757, 0.0308, 0.8903], ["O", 0.1133, 0.493, 0.7724], ["Ta", 0.0081, 0.6876, 0.8494], ["O", 0.5888, 0.8308, 0.7337], ["O", 0.1366, 0.7609, 0.6472], ["O", 0.9197, 0.8493, 0.3881], ["O", 0.6839, 0.3961, 0.5299], ["O", 0.8095, 0.4771, 0.2639], ["O", 0.0391, 0.8696, 0.8693], ["O", 0.3501, 0.0926, 0.8945], ["O", 0.4313, 0.685, 0.4976], ["O", 0.4502, 0.9838, 0.3115], ["Ta", 0.7784, 0.2818, 0.5212], ["O", 0.124, 0.4516, 0.2907], ["O", 0.6577, 0.8062, 0.8493], ["Ta", 0.2743, 0.5743, 0.5706], ["Ta", 0.1914, 0.8093, 0.564], ["Ta", 0.085, 0.2598, 0.6514], ["O", 0.9348, 0.763, 0.2643], ["Ta", 0.0122, 0.7981, 0.3321], ["La", 0.6212, 0.668, 0.5473], ["Ta", 0.7755, 0.8558, 0.7028], ["O", 0.8214, 0.5957, 0.8532], ["O", 0.6931, 0.8841, 0.5134], ["Ta", 0.1947, 0.1816, 0.3717], ["La", 0.6938, 0.6476, 0.3902], ["O", 0.3668, 0.1713, 0.3725], ["Ta", 0.7979, 0.2984, 0.6913], ["O", 0.5078, 0.2542, 0.7828], ["O", 0.213, 0.7645, 0.867], ["O", 0.6391, 0.9861, 0.3952], ["O", 0.5303, 0.5224, 0.4672], ["O", 0.6646, 0.2203, 0.3178], ["Ta", 0.7744, 0.3983, 0.3369], ["Ta", 0.2922, 0.1109, 0.5893], ["O", 0.8254, 0.3743, 0.7677], ["La", 0.1106, 0.2313, 0.5035], ["Ta", 0.3209, 0.9827, 0.3579], ["La", 0.7295, 0.0427, 0.8156], ["La", 0.6748, 0.4765, 0.7807], ["La", 0.0719, 0.5987, 0.4314], ["O", 0.4195, 0.5664, 0.5977], ["O", 0.2974, 0.18, 0.5161], ["Ta", 0.3796, 0.1011, 0.7493], ["O", 0.3487, 0.7759, 0.5894], ["O", 0.968, 0.6834, 0.5641], ["O", 0.2006, 0.5657, 0.6511], ["O", 0.9121, 0.6179, 0.3651], ["O", 0.1552, 0.9958, 0.3323], ["Ta", 0.944, 0.6929, 0.639], ["O", 0.9724, 0.328, 0.6851], ["O", 0.356, 0.9859, 0.5542], ["O", 0.3594, 0.95, 0.4286], ["O", 0.8104, 0.7257, 0.481], ["O", 0.1314, 0.9399, 0.5881], ["O", 0.8621, 0.9922, 0.7523], ["O", 0.8784, 0.1841, 0.5293], ["H", 0.5584, 0.5816, 0.2722], ["H", 0.8544, 0.5748, 0.2578], ["H", 0.7183, 0.6775, 0.2576], ["H", 0.3359, 0.4438, 0.2575], ["H", 0.9739, 0.092, 0.8881], ["H", 0.486, 0.8965, 0.9012], ["H", 0.4113, 0.058, 0.8888], ["H", 0.8607, 0.9419, 0.8993]]}, "structure_after_r2scan": {"lattice_angstrom": [[11.424, 0.0, 0.0], [-5.712, 9.894, 0.0], [0.0, 0.0, 23.466]], "sites_fractional": [["W", 0.1953, 0.6948, 0.0766], ["Se", 0.862, 0.3613, 0.0063], ["Se", 0.8628, 0.3617, 0.1491], ["W", 0.3622, 0.0288, 0.0777], ["Se", 0.0276, 0.6953, 0.006], ["Se", 0.0293, 0.694, 0.1485], ["W", 0.1941, 0.1944, 0.0774], ["Se", 0.8618, 0.8616, 0.0066], ["Se", 0.8609, 0.8612, 0.1492], ["W", 0.3623, 0.5283, 0.0769], ["Se", 0.0279, 0.1952, 0.0066], ["Se", 0.0283, 0.1952, 0.1491], ["W", 0.5289, 0.8617, 0.0774], ["Se", 0.195, 0.5275, 0.0056], ["Se", 0.1969, 0.5297, 0.1483], ["W", 0.5289, 0.3613, 0.0774], ["Se", 0.1932, 0.0269, 0.0073], ["Se", 0.1948, 0.0282, 0.1491], ["W", 0.695, 0.6948, 0.0773], ["Se", 0.3617, 0.3605, 0.0059], ["Se", 0.3613, 0.3609, 0.1477], ["W", 0.8617, 0.0283, 0.0777], ["Se", 0.5289, 0.6952, 0.0057], ["Se", 0.528, 0.6946, 0.1484], ["W", 0.6961, 0.1953, 0.078], ["Se", 0.3626, 0.8627, 0.0061], ["Se", 0.3614, 0.8608, 0.1485], ["W", 0.8619, 0.5277, 0.0775], ["Se", 0.5304, 0.1953, 0.0069], ["Se", 0.5289, 0.1953, 0.1492], ["W", 0.0275, 0.8608, 0.0781], ["Se", 0.6952, 0.5279, 0.006], ["Se", 0.6952, 0.5283, 0.1485], ["W", 0.0287, 0.3619, 0.0777], ["Se", 0.6957, 0.0289, 0.0063], ["Se", 0.6948, 0.0279, 0.149], ["La", 0.4795, 0.2654, 0.4505], ["O", 0.1126, 0.0451, 0.4439], ["O", 0.2403, 0.55, 0.3888], ["O", 0.4927, 0.6404, 0.3811], ["O", 0.92, 0.3571, 0.3721], ["O", 0.7098, 0.711, 0.7377], ["La", 0.4873, 0.9315, 0.6561], ["La", 0.2454, 0.3699, 0.8076], ["O", 0.9095, 0.8344, 0.665], ["O", 0.3877, 0.6872, 0.8044], ["Ta", 0.001, 0.2675, 0.3244], ["O", 0.6957, 0.1243, 0.6996], ["O", 0.7608, 0.3192, 0.6076], ["Ta", 0.5628, 0.7079, 0.7873], ["O", 0.9351, 0.9871, 0.5302], ["O", 0.1268, 0.8061, 0.4774], ["Ta", 0.1158, 0.6134, 0.7082], ["O", 0.4986, 0.52, 0.8001], ["O", 0.1319, 0.6216, 0.5378], ["O", 0.1262, 0.1985, 0.304], ["O", 0.9263, 0.5476, 0.6742], ["Ta", 0.3667, 0.5271, 0.4365], ["O", 0.5684, 0.8533, 0.2805], ["O", 0.1887, 0.3164, 0.7161], ["Ta", 0.2064, 0.0601, 0.856], ["O", 0.4007, 0.5008, 0.2686], ["Ta", 0.9348, 0.3828, 0.8325], ["Ta", 0.6286, 0.3911, 0.6122], ["O", 0.7246, 0.5827, 0.6148], ["O", 0.8996, 0.0679, 0.6408], ["O", 0.2629, 0.9573, 0.7971], ["O", 0.833, 0.1231, 0.2972], ["O", 0.3798, 0.0856, 0.6717], ["O", 0.1511, 0.3571, 0.5926], ["Ta", 0.7897, 0.0094, 0.5667], ["Ta", 0.3427, 0.8313, 0.8073], ["O", 0.651, 0.6041, 0.2932], ["O", 0.1723, 0.1904, 0.8813], ["Ta", 0.9906, 0.8685, 0.4882], ["O", 0.2064, 0.4554, 0.4952], ["O", 0.6449, 0.0576, 0.5703], ["Ta", 0.6376, 0.0159, 0.3177], ["La", 0.5078, 0.9251, 0.4827], ["O", 0.6583, 0.3654, 0.6901], ["O", 0.1985, 0.788, 0.3451], ["O", 0.6779, 0.8605, 0.6234], ["O", 0.6342, 0.1668, 0.467], ["La", 0.3511, 0.6515, 0.3017], ["O", 0.1622, 0.1357, 0.633], ["O", 0.9977, 0.5379, 0.878], ["O", 0.2957, 0.3272, 0.418], ["O", 0.0204, 0.6913, 0.7689], ["O", 0.4897, 0.9381, 0.8651], ["O", 0.2633, 0.164, 0.7839], ["O", 0.4816, 0.0026, 0.7631], ["O", 0.7795, 0.2487, 0.8643], ["O", 0.0421, 0.2143, 0.3993], ["O", 0.4459, 0.309, 0.6172], ["O", 0.2826, 0.7743, 0.7267], ["O", 0.8826, 0.4094, 0.488], ["O", 0.0212, 0.2846, 0.8309], ["O", 0.6623, 0.417, 0.392], ["O", 0.8818, 0.0384, 0.8844], ["O", 0.1073, 0.5061, 0.7677], ["Ta", 0.0085, 0.704, 0.8464], ["O", 0.5989, 0.8519, 0.7294], ["O", 0.1263, 0.7731, 0.6399], ["O", 0.9356, 0.8264, 0.4013], ["O", 0.6287, 0.3442, 0.5336], ["O", 0.8112, 0.462, 0.2709], ["O", 0.0503, 0.887, 0.8688], ["O", 0.3649, 0.103, 0.8967], ["O", 0.4126, 0.6695, 0.4949], ["O", 0.4503, 0.9924, 0.3021], ["Ta", 0.7549, 0.2624, 0.5243], ["O", 0.0984, 0.4197, 0.2838], ["O", 0.6588, 0.8174, 0.8443], ["Ta", 0.2637, 0.5647, 0.5699], ["Ta", 0.1891, 0.8076, 0.5591], ["Ta", 0.0797, 0.2425, 0.6551], ["O", 0.9312, 0.7387, 0.2767], ["Ta", 0.0189, 0.7751, 0.3423], ["La", 0.6055, 0.6665, 0.5459], ["Ta", 0.7834, 0.8881, 0.6961], ["O", 0.8232, 0.6211, 0.8518], ["O", 0.6796, 0.8833, 0.5104], ["Ta", 0.1766, 0.1559, 0.3732], ["La", 0.6987, 0.6415, 0.3964], ["O", 0.3591, 0.177, 0.3598], ["Ta", 0.7985, 0.3045, 0.689], ["O", 0.531, 0.263, 0.7858], ["O", 0.2105, 0.7608, 0.8616], ["O", 0.6194, 0.9608, 0.3907], ["O", 0.5219, 0.5093, 0.4681], ["O", 0.665, 0.2098, 0.3258], ["Ta", 0.7791, 0.3872, 0.3444], ["Ta", 0.2941, 0.116, 0.5932], ["O", 0.8311, 0.3765, 0.766], ["La", 0.1033, 0.2211, 0.5006], ["Ta", 0.3253, 0.9889, 0.3521], ["La", 0.7191, 0.0477, 0.8135], ["La", 0.6878, 0.4928, 0.7782], ["La", 0.0711, 0.5627, 0.4401], ["O", 0.4152, 0.5751, 0.6012], ["O", 0.3105, 0.2088, 0.5267], ["Ta", 0.3961, 0.1142, 0.7521], ["O", 0.3471, 0.7773, 0.5796], ["O", 0.9619, 0.7144, 0.5563], ["O", 0.1867, 0.5682, 0.6468], ["O", 0.9226, 0.5934, 0.3736], ["O", 0.1454, 0.9789, 0.3364], ["Ta", 0.9292, 0.697, 0.6332], ["O", 0.9655, 0.3197, 0.6767], ["O", 0.3612, 0.9936, 0.5652], ["O", 0.3813, 0.9989, 0.4253], ["O", 0.8051, 0.7331, 0.4881], ["O", 0.1297, 0.9504, 0.5613], ["O", 0.8669, 0.0128, 0.7516], ["O", 0.8846, 0.1925, 0.5345], ["H", 0.5552, 0.5563, 0.2778], ["H", 0.8574, 0.5605, 0.265], ["H", 0.7168, 0.6462, 0.263], ["H", 0.3397, 0.4057, 0.2622], ["H", 0.9766, 0.11, 0.8833], ["H", 0.4786, 0.8913, 0.9009], ["H", 0.4215, 0.0625, 0.8916], ["H", 0.8805, 0.9532, 0.8871]]}, "definitions": "The barrier for holes is the channel's valence edge less the insulator's, and that for electrons is the insulator's conduction edge less the channel's. By our own rule, the glass's valence edge passes over one filled level for every 20 anions, which in oxides usually puts it 0.2 to 0.7 eV under the highest, and with nitrogen can put it further. Its conduction edge passes over up to as many empty levels that are spread over fewer than ten atoms.", "run_times": ["r²SCAN and HSE06 on the channel in our DFT code, 2 runs (3 to 12 atoms): 24 to 45 s each on 16 vCPUs (AMD EPYC, Intel Xeon).", "melt, quench and vibrations of the glass with PET-MAD, 6 runs (96 atoms): 793 to 2,011 s each on 4 vCPUs (AMD EPYC, Intel Xeon).", "r²SCAN relaxation of the glass in our DFT code, 6 runs (96 atoms): 142 to 574 s each on 16 vCPUs (AMD EPYC, Intel Xeon).", "levels of the glass in our DFT code, once with HSE06 and twice with dielectric-dependent PBE0, 6 runs (96 atoms): 222 to 411 s each on 16 vCPUs (AMD EPYC, Intel Xeon).", "melt and quench of the film with PET-MAD, 16 runs (127 atoms): 1,519 to 6,025 s each on 4 vCPUs (AMD EPYC).", "relaxation of the sheet on the film with PET-MAD and D3, 16 runs (163 atoms): 320 to 909 s each on 4 vCPUs (AMD EPYC).", "r²SCAN+rVV10 relaxation of the stack in our DFT code, 16 runs (163 atoms): 74 to 170 s each on 16 vCPUs (AMD EPYC, Intel Xeon)."]}